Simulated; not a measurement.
{"material": "amorphous SiO₂/largely crystalline HfO₂ with an oxide layer of 75% Ga and 25% Y", "family": "dipole layers between amorphous silica and largely crystalline hafnia", "design": {"dopant": "Ga", "codopant": "Y", "share": 25}, "added_cations_1e14_per_cm2": {"Ga": 5.44, "Y": 1.81}, "method": "Learned potentials made this structure. NEP89 quenched the two films, and PET-MAD relaxed them, and then, with every mass set to 25 u, melted the middle of the stack at 5000 K, held it at 3200 K for 4.5 ps, cooled it to 1400 K in 9 ps and then to 100 K, and relaxed it. r²SCAN at 500 eV (PAW, Γ point, dipole correction) then relaxed it for up to 12 steps, towards 0.12 eV/Å. Atoms tagged 0 stayed where the potentials put them, and those tagged 2 moved as one body. The undoped stacks' and crystalline oxides' values were calculated beforehand in the DFT code, with the same PAW files. A threshold shift is the vacuum step of a blank, which is the same stack with a layer of HfO₂, less this stack's.", "check_against_measurements": "This method missed its check: for six elements, differences between mean shifts were 0.32 V off, where 0.25 was allowed and predicting no change gives 0.44. That supports a large change's direction, and not its size. The other quantities are unchecked. No measured shift was compared for Ga. Measured with Y alone, in other stacks: −0.14 V for 0.1 nm of its oxide, and −0.22 V for 0.7 nm (Zheng et al., IEEE Transactions on Electron Devices, 2022).", "limits": "There is no silicon channel, gate metal or fixed charge, and the layer was put at the interface by hand. The potentials have no explicit long-range electrostatics. PET-MAD's energies favour large dipoles more than r²SCAN's do, so it probably exaggerates differences between layers. The slab's free faces can set its gap. The melt's height is fixed by an assumed volume for each oxide, which the added thickness mostly repeats.", "note": "This is one small glass. Its step scatters from glass to glass by 0.6 to 1.2 V, depending on the layer, so only the mean of many is a prediction. A state's shares are as the DFT code divides it among the atoms, and another division would give other shares.", "zero_of_the_shifts": "The blank only adds HfO₂ to HfO₂, which should shift nothing, yet its vacuum step lies 0.26 ± 0.05 V from that of the stack with no layer, for an unknown cause. So the zero of these shifts is unsure by about that much, and those from the blank were mostly more negative than the measured ones. This layer's mean shift is negative from the blank and positive from the stack with no layer, so the calculation doesn't show which way it moves a threshold.", "threshold_shift_of_all_cells_V": {"mean": -0.03, "standard_error": 0.063, "cells": 128, "mean_from_the_stack_with_no_layer": 0.234}, "r2SCAN": {"vacuum_step_hafnia_less_silica_eV": -1.562, "slab_gap_eV": 4.26, "highest_filled_state_shares": {"O": 0.95, "Si": 0.0, "Hf": 0.04, "Ga": 0.01, "Y": 0.01}, "lowest_empty_state_shares": {"O": 0.57, "Si": 0.03, "Hf": 0.2, "Ga": 0.18, "Y": 0.01}, "threshold_shift_V": 0.814, "largest_force_left_eV_per_angstrom": 0.095, "dopants": {"Ga": {"effective_coordination_number": 3.9, "oxygen_bond_angstrom": 1.852, "share_of_its_oxygens_on_Si": 0.55, "share_of_its_oxygens_on_Hf": 0.5}, "Y": {"effective_coordination_number": 5.82, "oxygen_bond_angstrom": 2.332, "share_of_its_oxygens_on_Si": 0.45, "share_of_its_oxygens_on_Hf": 0.45}}, "Si_O_Si_bridges": 43, "oxygens_on_one_Si": 12, "O_O_bonds": 0}, "structure_from_the_learned_potentials": {"cell_angstrom": [10.5, 10.5, 28.0], "elements": "O Si Si O Si Si O O O O O O O O Si Si O Si O O Si O Si O O O O O O O O O Si Si Si Si O Si O O O O O O O O O Si Si Si O O Si O Si Si Si O O Si O Si O O O O O O O O Si O O O O Hf O Hf Hf O O Hf O O Hf O O O O O O O O O Hf O O O O Hf Hf O Hf Hf Hf O O Hf O Hf O O Hf Hf Hf O Hf O Hf Hf O Hf O O O O O O O O O O O O Hf O O Hf O O Hf Hf O O O O O Ga O O O O O O Y Y Ga Ga Ga Ga O O O Ga", "tags": "00111101010010011110101010000111100000111001111110000100010111100000100121211221211121122222111212121221122221222221121211111112212111122221121211111111111111111111", "positions_angstrom": [[3.792, 8.636, 7.399], [7.759, 6.128, 5.666], [9.109, 1.088, 9.022], [10.465, 10.424, 14.779], [0.151, 8.705, 8.746], [5.043, 8.182, 11.355], [2.529, 9.743, 5.47], [4.286, 5.11, 9.618], [0.84, 8.974, 7.273], [9.648, 7.401, 8.713], [9.82, 1.981, 7.801], [0.315, 0.647, 5.781], [1.286, 8.371, 9.844], [5.934, 2.507, 5.375], [5.158, 8.145, 8.14], [4.308, 0.667, 11.606], [7.626, 4.018, 11.589], [3.127, 1.293, 8.802], [6.474, 8.529, 12.051], [5.305, 6.587, 7.758], [10.286, 2.748, 13.052], [7.894, 6.068, 7.277], [4.078, 5.171, 11.23], [7.062, 10.428, 5.33], [3.26, 1.877, 11.986], [6.581, 5.103, 5.218], [7.075, 1.338, 7.527], [5.059, 8.904, 5.092], [7.426, 7.683, 5.257], [5.18, 8.37, 9.737], [3.948, 9.399, 11.799], [5.497, 0.912, 10.473], [8.015, 3.568, 10.095], [0.003, 4.905, 5.804], [1.467, 10.311, 6.554], [2.9, 5.617, 5.599], [6.392, 8.9, 7.397], [5.436, 4.038, 5.683], [2.594, 4.5, 11.453], [4.291, 6.767, 11.647], [9.099, 2.322, 10.147], [0.161, 3.307, 5.651], [8.515, 2.015, 5.478], [5.022, 4.228, 12.12], [0.618, 2.549, 14.419], [9.063, 1.608, 12.976], [2.54, 2.633, 9.572], [7.997, 4.605, 13.045], [6.179, 1.445, 8.938], [7.073, 1.446, 5.909], [10.377, 5.223, 7.403], [4.625, 1.343, 8.107], [3.629, 8.592, 5.763], [6.665, 2.972, 9.422], [6.535, 8.962, 5.758], [9.963, 1.967, 6.181], [4.356, 5.309, 8.022], [0.777, 2.666, 11.755], [9.2, 5.596, 5.083], [2.272, 2.922, 11.173], [3.062, 0.241, 10.088], [0.219, 9.117, 13.728], [7.614, 0.491, 9.557], [1.372, 5.433, 5.131], [4.016, 4.548, 5.012], [2.956, 5.472, 7.224], [5.168, 4.098, 7.298], [2.117, 0.875, 7.628], [9.569, 4.21, 13.214], [3.246, 7.139, 5.191], [9.157, 5.873, 8.256], [7.052, 3.902, 14.21], [4.331, 7.504, 22.988], [6.224, 4.122, 17.046], [0.833, 10.318, 22.943], [7.624, 2.566, 17.546], [4.522, 9.335, 19.416], [0.833, 3.698, 21.453], [4.333, 8.95, 21.466], [1.247, 9.57, 12.582], [6.085, 5.113, 20.972], [2.536, 5.333, 18.8], [9.48, 3.524, 17.464], [8.694, 4.888, 9.439], [4.332, 3.698, 21.456], [3.794, 6.811, 19.014], [5.376, 0.756, 12.876], [6.085, 10.363, 20.982], [0.832, 5.064, 22.928], [7.83, 10.318, 22.943], [7.835, 5.065, 22.928], [2.583, 5.112, 20.972], [9.072, 6.149, 16.843], [7.635, 3.93, 19.266], [6.106, 10.491, 18.826], [7.83, 2.26, 22.984], [2.841, 0.156, 14.699], [7.83, 7.505, 22.987], [9.964, 10.181, 9.168], [6.082, 6.36, 22.558], [7.554, 7.914, 17.466], [4.33, 2.258, 22.986], [0.833, 8.952, 21.469], [4.128, 3.068, 17.006], [2.992, 8.821, 15.46], [2.583, 2.583, 21.171], [9.583, 7.837, 21.177], [7.832, 8.951, 21.467], [9.581, 10.364, 20.987], [6.021, 5.327, 18.837], [6.082, 7.837, 21.176], [2.582, 10.364, 20.984], [9.582, 6.359, 22.559], [9.581, 1.116, 22.568], [2.582, 6.36, 22.558], [7.781, 1.538, 15.867], [9.388, 5.175, 18.734], [0.832, 2.26, 22.983], [9.62, 10.161, 18.873], [6.082, 1.113, 22.565], [2.191, 7.556, 16.971], [0.192, 7.333, 16.698], [4.761, 8.732, 14.816], [3.338, 9.792, 17.145], [0.887, 9.096, 19.315], [7.8, 6.45, 19.028], [6.425, 9.567, 17.107], [9.581, 2.585, 21.173], [4.336, 10.316, 22.94], [4.878, 5.453, 14.741], [4.333, 5.064, 22.929], [7.766, 9.106, 19.287], [0.921, 3.808, 19.255], [7.937, 1.085, 18.832], [2.816, 8.628, 18.65], [9.583, 5.112, 20.971], [6.08, 2.584, 21.172], [7.831, 3.699, 21.454], [2.583, 7.838, 21.176], [4.335, 4.03, 19.174], [6.598, 5.715, 15.46], [2.582, 1.115, 22.566], [0.622, 6.269, 18.459], [0.832, 7.504, 22.987], [7.449, 10.082, 14.018], [9.362, 8.56, 13.09], [4.61, 2.562, 15.128], [1.588, 1.284, 15.237], [0.02, 0.979, 17.836], [7.416, 7.629, 15.396], [0.924, 8.059, 14.806], [5.994, 6.616, 17.26], [9.513, 8.798, 17.277], [2.174, 2.185, 16.803], [7.292, 0.337, 11.871], [5.541, 0.214, 15.143], [5.119, 3.822, 13.877], [2.108, 9.403, 11.026], [7.644, 8.115, 13.617], [0.651, 2.648, 17.832], [5.506, 1.649, 17.781], [7.628, 6.144, 13.412], [2.986, 4.664, 17.039], [8.794, 0.717, 14.637]]}, "structure_after_r2SCAN": {"cell_angstrom": [10.5, 10.5, 28.0], "elements": "O Si Si O Si Si O O O O O O O O Si Si O Si O O Si O Si O O O O O O O O O Si Si Si Si O Si O O O O O O O O O Si Si Si O O Si O Si Si Si O O Si O Si O O O O O O O O Si O O O O Hf O Hf Hf O O Hf O O Hf O O O O O O O O O Hf O O O O Hf Hf O Hf Hf Hf O O Hf O Hf O O Hf Hf Hf O Hf O Hf Hf O Hf O O O O O O O O O O O O Hf O O Hf O O Hf Hf O O O O O Ga O O O O O O Y Y Ga Ga Ga Ga O O O Ga", "tags": "00111101010010011110101010000111100000111001111110000100010111100000100121211221211121122222111212121221122221222221121211111112212111122221121211111111111111111111", "positions_angstrom": [[3.792, 8.636, 7.399], [7.759, 6.128, 5.666], [9.165, 1.051, 9.021], [10.564, 10.309, 14.617], [0.18, 8.673, 8.742], [5.094, 8.168, 11.334], [2.529, 9.743, 5.47], [4.272, 5.114, 9.604], [0.84, 8.974, 7.273], [9.646, 7.394, 8.722], [9.82, 1.981, 7.801], [0.315, 0.647, 5.781], [1.358, 8.289, 9.773], [5.934, 2.507, 5.375], [5.158, 8.145, 8.14], [4.366, 0.639, 11.559], [7.716, 3.914, 11.566], [3.141, 1.305, 8.78], [6.562, 8.509, 11.927], [5.305, 6.587, 7.758], [10.379, 2.709, 13.001], [7.894, 6.068, 7.277], [4.142, 5.163, 11.213], [7.062, 10.428, 5.33], [3.356, 1.877, 11.949], [6.581, 5.103, 5.218], [7.075, 1.338, 7.527], [5.059, 8.904, 5.092], [7.426, 7.683, 5.257], [5.165, 8.363, 9.721], [4.007, 9.39, 11.757], [5.55, 0.857, 10.415], [8.063, 3.518, 10.057], [0.003, 4.905, 5.804], [1.467, 10.311, 6.554], [2.9, 5.617, 5.599], [6.392, 8.9, 7.397], [5.436, 4.038, 5.683], [2.671, 4.49, 11.501], [4.358, 6.749, 11.648], [9.146, 2.277, 10.139], [0.161, 3.307, 5.651], [8.515, 2.015, 5.478], [5.149, 4.182, 11.976], [0.686, 2.462, 14.377], [9.162, 1.584, 12.88], [2.592, 2.65, 9.555], [8.132, 4.568, 12.964], [6.188, 1.426, 8.916], [7.073, 1.446, 5.909], [10.377, 5.223, 7.403], [4.625, 1.343, 8.107], [3.629, 8.592, 5.763], [6.696, 2.944, 9.411], [6.535, 8.962, 5.758], [9.963, 1.967, 6.181], [4.356, 5.309, 8.022], [0.862, 2.639, 11.71], [9.2, 5.596, 5.083], [2.356, 2.921, 11.161], [3.113, 0.243, 10.051], [0.309, 9.06, 13.514], [7.671, 0.444, 9.504], [1.372, 5.433, 5.131], [4.016, 4.548, 5.012], [2.956, 5.472, 7.224], [5.168, 4.098, 7.298], [2.117, 0.875, 7.628], [9.699, 4.192, 13.163], [3.246, 7.139, 5.191], [9.157, 5.873, 8.256], [7.176, 3.899, 14.134], [4.514, 7.516, 22.683], [6.35, 4.146, 16.813], [1.017, 10.331, 22.638], [7.755, 2.574, 17.293], [4.708, 9.334, 19.112], [1.016, 3.711, 21.148], [4.517, 8.962, 21.161], [1.303, 9.617, 12.399], [6.269, 5.126, 20.667], [2.681, 5.335, 18.506], [9.63, 3.49, 17.199], [8.704, 4.861, 9.419], [4.516, 3.71, 21.15], [3.973, 6.79, 18.717], [5.47, 0.74, 12.793], [6.268, 10.376, 20.677], [1.016, 5.076, 22.623], [8.014, 10.33, 22.638], [8.018, 5.077, 22.623], [2.767, 5.124, 20.667], [9.243, 6.099, 16.568], [7.805, 3.933, 18.99], [6.308, 10.493, 18.561], [8.014, 2.272, 22.679], [2.934, 0.087, 14.451], [8.014, 7.517, 22.682], [10.046, 10.166, 9.193], [6.265, 6.372, 22.253], [7.727, 7.905, 17.208], [4.514, 2.27, 22.681], [1.016, 8.964, 21.164], [4.253, 3.033, 16.812], [3.149, 8.741, 15.148], [2.767, 2.596, 20.866], [9.766, 7.85, 20.872], [8.016, 8.963, 21.162], [9.765, 10.376, 20.682], [6.16, 5.343, 18.562], [6.265, 7.849, 20.87], [2.766, 10.377, 20.679], [9.765, 6.371, 22.253], [9.764, 1.129, 22.262], [2.766, 6.372, 22.253], [7.881, 1.499, 15.662], [9.543, 5.16, 18.444], [1.016, 2.272, 22.678], [9.812, 10.151, 18.554], [6.266, 1.125, 22.26], [2.346, 7.537, 16.699], [0.349, 7.273, 16.404], [4.92, 8.663, 14.524], [3.575, 9.737, 16.813], [1.079, 9.132, 19.008], [7.963, 6.441, 18.747], [6.607, 9.556, 16.85], [9.765, 2.597, 20.868], [4.52, 10.328, 22.635], [4.943, 5.425, 14.516], [4.517, 5.076, 22.624], [7.966, 9.108, 19.002], [1.093, 3.786, 18.952], [8.134, 1.086, 18.551], [3.016, 8.624, 18.344], [9.767, 5.124, 20.666], [6.264, 2.597, 20.867], [8.015, 3.712, 21.149], [2.767, 7.85, 20.871], [4.484, 4.021, 18.896], [6.659, 5.728, 15.233], [2.766, 1.127, 22.261], [0.778, 6.262, 18.194], [1.016, 7.517, 22.682], [7.569, 10.03, 13.862], [9.459, 8.516, 12.855], [4.751, 2.511, 14.958], [1.684, 1.158, 15.109], [0.169, 0.933, 17.409], [7.573, 7.606, 15.178], [1.058, 7.966, 14.515], [6.121, 6.652, 17.021], [9.695, 8.746, 17.006], [2.365, 2.112, 16.62], [7.382, 0.369, 11.778], [5.664, 0.168, 15.012], [5.244, 3.762, 13.721], [2.194, 9.371, 10.89], [7.75, 8.095, 13.413], [0.788, 2.621, 17.54], [5.676, 1.639, 17.554], [7.732, 6.114, 13.227], [3.118, 4.636, 16.76], [8.922, 0.632, 14.501]]}, "run_times": ["melt and quench of 2 cells with the learned potential PET-MAD, 64 runs (164 atoms): 2,656 to 9,174 s each on 4 vCPUs (AMD EPYC, Intel Xeon).", "r²SCAN relaxation, 128 runs (164 atoms): 116 to 869 s each on 16 vCPUs (AMD EPYC, Intel Xeon).", "HSE06 single point, 4 runs (164 atoms): 796 to 1,583 s each on 16 vCPUs (Intel Xeon)."]}